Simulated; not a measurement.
{"formula": "SrCu2GeSe4", "space_group": "Pmn2_1", "property": "effective masses", "method": {"name": "r²SCAN+rVV10 without spin–orbit coupling or phonons, as the bare bands' conductivity masses, averaged over each edge's carriers at 300 K", "program": "The DFT code and BoltzTraP2 26.3.1"}, "notes": ["A carrier's mass is the harmonic mean over directions.", "The distance to the next band is the least at one k-point, among the states within 0.1 eV of the edge.", "Coordinates of k are in the reciprocal axes of the conventional cell.", "The remaining notes are on the crystal's structure and ground state.", "r²SCAN+rVV10 puts Cu's and Ag's filled d levels too high, so such a compound's gap is typically 0.6 to 1.1 eV too narrow, and can close."], "caution": "Some of these results are doubtful; see the notes after them.", "values": {"electron_mass_mₑ": 0.18, "electron_masses_by_direction_mₑ": {"along c": 0.15, "along a": 0.19, "along b": 0.19}, "electron_density_of_states_mass_mₑ": 0.17, "effective_density_of_conduction_states_at_300_K_per_cm3": 1.7e+18, "conduction_bottom_at": "Γ", "distance_to_the_next_conduction_band_eV": 0.74, "hole_mass_mₑ": 0.87, "hole_masses_by_direction_mₑ": {"along b": 0.48, "along a": 1.4, "along c": 1.5}, "hole_density_of_states_mass_mₑ": 1.7, "effective_density_of_valence_states_at_300_K_per_cm3": 5.6e+19, "valence_top_at": "zone-boundary point k = (0, 0.5, 0)", "distance_to_the_next_valence_band_eV": 0.17}, "structure": {"cell": {"a": 9.042, "b": 6.474, "c": 6.635}, "sites": [["Sr", "2a", 0, 0.2899, 0], ["Cu", "4b", 0.2487, 0.6933, 0.0368], ["Ge", "2a", 0, 0.8033, 0.5138], ["Se", "2a", 0, 0.1627, 0.5624], ["Se", "2a", 0, 0.7834, 0.1539], ["Se", "4b", 0.2021, 0.6439, 0.6795]], "relaxed_in": "r²SCAN+rVV10", "starting_structure": "a calculated one from the Alexandria database"}, "ground_state": {"method": "r²SCAN+rVV10", "program": "dft", "energy_above_hull_meV_per_atom": 80, "magnetic_order": "none"}, "notes_on_the_results": {"notes": ["The gap of these bands, 0.89 eV, is well under HSE06's with spin–orbit coupling, 1.69, so a light band's mass is probably too light.", "The remaining notes are on the crystal's structure and ground state.", "Another structure of this formula, one from the Materials Project in space group Ama2, lies 67 meV per atom below the crystal."], "on_the_method": {"known_error": "These bands' gap is far from HSE06's, which our tests don't cover, and a light band's mass can then be off by a factor of two or more."}}, "run_times": {"this_property": ["r²SCAN+rVV10 single point with band energies, 6 runs (16 atoms, 72 k-points): from 23 s (bands at 36 k-points) to 2.2 min (bands at 219 k-points) on 16 vCPUs (Intel Xeon), summing to 9.8 min.", "BoltzTraP2, band interpolation and Boltzmann transport (16 atoms, 5 bands, 659 irreducible k-points): 17 s on 4 vCPUs (AMD EPYC).", "Together these used 2.6 vCPU-hours."]}}